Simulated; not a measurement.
{"material": "amorphous SiO₂/largely crystalline HfO₂ with an oxide layer of 75% Tc and 25% B", "family": "dipole layers between amorphous silica and largely crystalline hafnia", "design": {"dopant": "B", "codopant": "Tc", "share": 75}, "added_cations_1e14_per_cm2": {"B": 1.81, "Tc": 5.44}, "method": "Learned potentials made this structure. NEP89 quenched the two films, and PET-MAD relaxed them, and then, with every mass set to 25 u, melted the middle of the stack at 5000 K, held it at 3200 K for 4.5 ps, cooled it to 1400 K in 9 ps and then to 100 K, and relaxed it. r²SCAN at 500 eV (PAW, Γ point, dipole correction) then relaxed it for up to 12 steps, towards 0.12 eV/Å. Atoms tagged 0 stayed where the potentials put them, and those tagged 2 moved as one body. The undoped stacks' and crystalline oxides' values were calculated beforehand in the DFT code, with the same PAW files. A threshold shift is the vacuum step of a blank, which is the same stack with a layer of HfO₂, less this stack's. In trials with Tc alone, no chain of bonds joined the silica to the hafnia in 8 of 11 cells. The shift of such a cell is that of two separate faces with the oxide between them, and not of a bonded gate stack.", "check_against_measurements": "This method missed its check: for six elements, differences between mean shifts were 0.32 V off, where 0.25 was allowed and predicting no change gives 0.44. That supports a large change's direction, and not its size. The other quantities are unchecked. No measured shift was compared for B. No measured shift was compared for Tc.", "limits": "There is no silicon channel, gate metal or fixed charge, and the layer was put at the interface by hand. The potentials have no explicit long-range electrostatics. PET-MAD's energies favour large dipoles more than r²SCAN's do, so it probably exaggerates differences between layers. The slab's free faces can set its gap. The melt's height is fixed by an assumed volume for each oxide, which the added thickness mostly repeats.", "note": "This is one small glass. Its step scatters from glass to glass by 0.6 to 1.2 V, depending on the layer, so only the mean of many is a prediction. A state's shares are as the DFT code divides it among the atoms, and another division would give other shares.", "zero_of_the_shifts": "The blank only adds HfO₂ to HfO₂, which should shift nothing, yet its vacuum step lies 0.26 ± 0.05 V from that of the stack with no layer, for an unknown cause. So the zero of these shifts is unsure by about that much, and those from the blank were mostly more negative than the measured ones.", "r2SCAN": {"vacuum_step_hafnia_less_silica_eV": -2.377, "slab_gap_eV": 1.727, "highest_filled_state_shares": {"Si": 0.03, "O": 0.97, "Hf": 0.0, "Tc": 0.0, "B": 0.0}, "lowest_empty_state_shares": {"Si": 0.0, "O": 0.46, "Hf": 0.03, "Tc": 0.51, "B": 0.0}, "threshold_shift_V": 0.285, "largest_force_left_eV_per_angstrom": 0.102, "dopants": {"B": {"effective_coordination_number": 3.42, "oxygen_bond_angstrom": 1.429, "share_of_its_oxygens_on_Si": 0.0, "share_of_its_oxygens_on_Hf": 1.0}, "Tc": {"effective_coordination_number": 3.89, "oxygen_bond_angstrom": 1.718, "share_of_its_oxygens_on_Si": 0.0, "share_of_its_oxygens_on_Hf": 0.48}}, "Si_O_Si_bridges": 48, "oxygens_on_one_Si": 0, "O_O_bonds": 0}, "structure_from_the_learned_potentials": {"cell_angstrom": [10.5, 10.5, 32.0], "elements": "Si O Si Si Si O O O O Si O O Si O O O O O Si O O Si O O Si Si O Si O Si O O O O Si O O Si O Si O O O Si Si O Si Si Si O Si O O O Si O O O O O O O O Si O O O O O Si O O O Hf Hf Hf Hf Hf Hf O Hf O Hf O O O O O Hf Hf O O O O Hf O O O Hf O O O O O Hf O O O O Hf Hf Hf Hf O O O O O O O O Hf O Hf O O O Hf O O O O Hf O O O O Hf O Hf O O Hf O O O O Tc O Tc O O O O O O O O B O O Tc O Tc O O O O O Tc Tc O O B O O", "tags": "11110110001110111110001100100110001001000111100100111100011001000011011112122121111121212221122221111212121121221211221111211221112211222222122211111111111111111111111111111111", "positions_angstrom": [[9.325, 8.67, 11.995], [8.848, 10.193, 12.082], [6.588, 7.67, 12.133], [2.28, 7.258, 9.715], [8.864, 7.868, 6.606], [10.149, 2.053, 12.083], [1.657, 5.976, 10.504], [5.533, 2.681, 6.944], [7.373, 4.471, 6.304], [2.384, 2.802, 9.159], [3.009, 9.476, 12.965], [9.294, 3.963, 10.593], [5.08, 4.931, 11.958], [10.433, 10.126, 8.834], [4.447, 10.026, 10.725], [8.74, 1.25, 10.018], [9.361, 8.089, 10.459], [3.228, 1.684, 9.942], [8.056, 7.478, 9.679], [9.747, 3.645, 5.655], [7.304, 3.575, 8.748], [9.928, 2.061, 6.035], [5.932, 6.216, 12.474], [0.324, 8.727, 12.612], [4.35, 5.27, 9.064], [6.373, 3.944, 7.454], [2.296, 8.424, 10.819], [0.784, 9.171, 7.822], [3.167, 4.187, 8.944], [1.999, 5.542, 12.052], [0.871, 4.402, 12.331], [6.188, 0.344, 5.925], [8.029, 0.079, 7.77], [1.421, 7.861, 8.508], [0.132, 3.384, 11.293], [2.064, 2.247, 7.696], [4.922, 0.519, 8.277], [5.946, 2.019, 12.108], [10.311, 8.581, 6.685], [8.949, 4.845, 6.436], [3.718, 6.763, 9.143], [2.009, 6.885, 12.967], [8.129, 7.798, 12.705], [8.526, 4.509, 9.302], [4.605, 0.853, 9.825], [1.906, 10.106, 7.139], [2.13, 1.106, 6.562], [8.819, 1.222, 11.644], [5.07, 1.144, 6.777], [5.334, 5.141, 7.795], [4.475, 9.926, 12.357], [5.58, 8.793, 12.724], [5.732, 1.796, 10.504], [7.924, 5.892, 9.831], [7.746, 10.481, 6.164], [3.649, 1.097, 5.979], [9.071, 6.394, 5.931], [5.239, 4.931, 10.354], [5.596, 3.53, 12.568], [9.815, 1.931, 7.664], [0.899, 1.515, 5.564], [4.998, 0.901, 12.858], [9.45, 4.824, 7.993], [9.256, 0.728, 8.603], [8.181, 7.773, 8.091], [7.981, 8.925, 5.725], [3.485, 4.952, 12.254], [7.527, 1.856, 12.351], [8.751, 1.072, 5.447], [1.903, 8.413, 12.394], [6.748, 7.987, 10.514], [1.082, 3.027, 10.049], [2.909, 0.336, 20.653], [6.973, 9.072, 26.124], [7.92, 4.814, 19.182], [8.723, 6.488, 25.025], [5.22, 1.236, 25.022], [3.816, 4.498, 22.581], [5.22, 6.486, 25.026], [4.829, 7.201, 18.977], [7.116, 4.688, 22.404], [6.834, 6.069, 20.804], [1.622, 2.015, 21.02], [9.33, 5.82, 15.63], [1.719, 10.367, 26.493], [0.185, 7.971, 21.48], [10.476, 5.079, 24.545], [9.336, 5.664, 20.382], [10.472, 9.075, 26.124], [1.72, 6.486, 25.029], [10.468, 10.329, 24.54], [10.467, 3.196, 20.814], [8.685, 6.242, 22.837], [3.469, 10.324, 24.538], [10.472, 3.823, 26.126], [6.972, 2.349, 24.734], [1.719, 2.673, 26.55], [7.097, 10.455, 14.821], [8.821, 2.089, 21.337], [7.272, 0.713, 20.913], [8.621, 8.981, 22.571], [8.723, 7.924, 26.551], [0.458, 9.694, 18.166], [5.22, 10.365, 26.495], [6.802, 10.058, 22.477], [10.472, 7.605, 24.734], [0.595, 3.744, 15.764], [8.731, 0.889, 18.736], [8.719, 10.365, 26.499], [3.496, 10.175, 22.48], [8.722, 1.237, 25.024], [3.472, 9.072, 26.123], [10.48, 9.864, 22.516], [1.721, 7.926, 26.553], [5.169, 0.81, 22.896], [8.959, 3.893, 17.742], [6.973, 10.322, 24.539], [3.47, 7.599, 24.737], [6.845, 8.583, 20.795], [8.798, 8.668, 19.269], [6.778, 7.726, 15.09], [7.0, 10.073, 19.261], [10.471, 2.357, 24.731], [8.635, 7.449, 21.208], [8.846, 3.669, 22.663], [6.972, 7.599, 24.735], [8.718, 5.115, 26.496], [5.105, 7.28, 21.107], [8.701, 0.942, 22.975], [5.194, 6.166, 22.851], [5.221, 2.673, 26.548], [3.468, 5.072, 24.543], [0.132, 4.91, 21.982], [5.461, 3.546, 22.506], [6.969, 5.073, 24.54], [3.47, 2.35, 24.735], [5.219, 5.114, 26.498], [3.47, 3.821, 26.126], [8.723, 2.674, 26.552], [1.718, 1.238, 25.02], [4.626, 9.424, 15.461], [5.222, 7.924, 26.549], [6.972, 3.821, 26.124], [1.721, 5.116, 26.505], [4.881, 6.316, 16.309], [8.507, 3.305, 14.94], [3.486, 2.489, 19.854], [4.156, 0.977, 19.174], [6.679, 9.361, 17.434], [10.383, 0.788, 18.069], [1.531, 6.417, 22.845], [3.796, 5.48, 20.767], [4.982, 9.915, 19.804], [1.398, 5.484, 20.43], [10.434, 0.661, 21.001], [3.327, 0.611, 17.781], [9.216, 8.621, 16.341], [10.279, 1.173, 16.447], [2.538, 6.105, 20.628], [1.752, 0.97, 22.857], [1.859, 8.876, 22.748], [4.692, 5.81, 17.889], [0.262, 6.959, 17.922], [9.489, 4.174, 15.991], [2.658, 7.466, 20.989], [4.994, 8.803, 22.433], [3.197, 5.066, 17.985], [8.011, 6.559, 17.891], [1.033, 1.842, 18.826], [6.29, 9.236, 15.653], [9.301, 7.751, 17.769], [7.487, 3.466, 20.545], [5.985, 4.688, 18.328], [1.548, 7.659, 22.026], [2.01, 3.624, 22.27], [5.789, 1.405, 18.686]]}, "structure_after_r2SCAN": {"cell_angstrom": [10.5, 10.5, 32.0], "elements": "Si O Si Si Si O O O O Si O O Si O O O O O Si O O Si O O Si Si O Si O Si O O O O Si O O Si O Si O O O Si Si O Si Si Si O Si O O O Si O O O O O O O O Si O O O O O Si O O O Hf Hf Hf Hf Hf Hf O Hf O Hf O O O O O Hf Hf O O O O Hf O O O Hf O O O O O Hf O O O O Hf Hf Hf Hf O O O O O O O O Hf O Hf O O O Hf O O O O Hf O O O O Hf O Hf O O Hf O O O O Tc O Tc O O O O O O O O B O O Tc O Tc O O O O O Tc Tc O O B O O", "tags": "11110110001110111110001100100110001001000111100100111100011001000011011112122121111121212221122221111212121121221211221111211221112211222222122211111111111111111111111111111111", "positions_angstrom": [[9.332, 8.671, 11.999], [8.844, 10.191, 12.087], [6.604, 7.674, 12.137], [2.282, 7.26, 9.71], [8.864, 7.868, 6.606], [10.151, 2.053, 12.083], [1.649, 5.988, 10.506], [5.533, 2.681, 6.944], [7.373, 4.471, 6.304], [2.384, 2.802, 9.159], [3.043, 9.459, 12.979], [9.3, 3.968, 10.591], [5.085, 4.938, 11.952], [10.433, 10.126, 8.834], [4.464, 10.029, 10.737], [8.738, 1.249, 10.021], [9.362, 8.08, 10.47], [3.232, 1.683, 9.944], [8.061, 7.474, 9.676], [9.747, 3.645, 5.655], [7.304, 3.575, 8.748], [9.928, 2.061, 6.035], [5.934, 6.223, 12.479], [0.339, 8.74, 12.605], [4.35, 5.27, 9.064], [6.373, 3.944, 7.454], [2.32, 8.42, 10.825], [0.784, 9.171, 7.822], [3.167, 4.187, 8.944], [2.0, 5.545, 12.044], [0.881, 4.398, 12.33], [6.188, 0.344, 5.925], [8.029, 0.079, 7.77], [1.421, 7.861, 8.508], [0.133, 3.383, 11.29], [2.064, 2.247, 7.696], [4.922, 0.519, 8.277], [5.955, 2.022, 12.107], [10.311, 8.581, 6.685], [8.949, 4.845, 6.436], [3.718, 6.763, 9.143], [2.003, 6.886, 12.967], [8.139, 7.799, 12.73], [8.526, 4.51, 9.298], [4.609, 0.855, 9.824], [1.906, 10.106, 7.139], [2.13, 1.106, 6.562], [8.823, 1.221, 11.644], [5.07, 1.144, 6.777], [5.334, 5.141, 7.795], [4.506, 9.923, 12.364], [5.613, 8.8, 12.757], [5.735, 1.797, 10.51], [7.925, 5.892, 9.839], [7.746, 10.481, 6.164], [3.649, 1.097, 5.979], [9.071, 6.394, 5.931], [5.244, 4.937, 10.354], [5.595, 3.533, 12.568], [9.815, 1.931, 7.664], [0.899, 1.515, 5.564], [5.031, 0.894, 12.877], [9.45, 4.824, 7.993], [9.256, 0.728, 8.603], [8.181, 7.773, 8.091], [7.981, 8.925, 5.725], [3.49, 4.968, 12.249], [7.535, 1.863, 12.362], [8.751, 1.072, 5.447], [1.918, 8.417, 12.395], [6.758, 7.993, 10.523], [1.084, 3.02, 10.053], [2.855, 0.004, 21.111], [6.882, 8.686, 26.584], [7.877, 4.445, 19.633], [8.632, 6.102, 25.485], [5.13, 0.851, 25.482], [3.722, 4.158, 23.022], [5.13, 6.1, 25.486], [4.814, 6.885, 19.413], [7.03, 4.316, 22.855], [6.757, 5.708, 21.253], [1.548, 1.668, 21.504], [9.676, 5.538, 16.308], [1.629, 9.981, 26.953], [0.083, 7.604, 21.938], [10.385, 4.694, 25.005], [9.253, 5.301, 20.863], [10.381, 8.689, 26.584], [1.63, 6.101, 25.489], [10.377, 9.943, 25.0], [10.383, 2.825, 21.309], [8.582, 5.876, 23.3], [3.379, 9.938, 24.998], [10.381, 3.437, 26.586], [6.882, 1.964, 25.194], [1.628, 2.287, 27.01], [7.367, 10.399, 15.22], [8.733, 1.706, 21.782], [7.17, 0.343, 21.383], [8.52, 8.603, 23.038], [8.632, 7.538, 27.012], [0.386, 9.462, 18.659], [5.13, 9.979, 26.955], [6.705, 9.677, 22.928], [10.382, 7.219, 25.194], [0.932, 3.46, 16.661], [8.676, 0.641, 19.31], [8.629, 9.98, 26.959], [3.394, 9.805, 22.939], [8.632, 0.851, 25.484], [3.381, 8.687, 26.583], [10.385, 9.496, 22.975], [1.63, 7.541, 27.013], [5.078, 0.425, 23.361], [8.98, 3.547, 18.223], [6.883, 9.937, 24.999], [3.38, 7.213, 25.197], [6.757, 8.228, 21.222], [8.732, 8.372, 19.728], [6.787, 7.708, 15.346], [6.92, 9.751, 19.69], [10.38, 1.971, 25.191], [8.542, 7.092, 21.669], [8.738, 3.29, 23.126], [6.882, 7.214, 25.195], [8.628, 4.729, 26.956], [5.034, 6.899, 21.541], [8.631, 0.56, 23.425], [5.102, 5.811, 23.303], [5.131, 2.287, 27.008], [3.377, 4.686, 25.003], [0.038, 4.538, 22.452], [5.358, 3.196, 22.974], [6.878, 4.688, 25.0], [3.38, 1.964, 25.195], [5.129, 4.728, 26.958], [3.379, 3.436, 26.586], [8.632, 2.288, 27.012], [1.628, 0.853, 25.481], [4.793, 9.575, 15.713], [5.131, 7.538, 27.009], [6.881, 3.435, 26.584], [1.63, 4.73, 26.965], [4.959, 6.125, 16.72], [9.046, 3.06, 15.344], [3.443, 2.191, 20.421], [4.137, 0.722, 19.679], [6.737, 9.224, 17.785], [10.307, 0.546, 18.578], [1.438, 6.054, 23.305], [3.72, 5.133, 21.192], [4.906, 9.593, 20.173], [1.32, 5.087, 20.907], [10.369, 0.289, 21.461], [3.264, 0.433, 18.298], [9.265, 8.264, 16.836], [10.16, 0.95, 16.966], [2.446, 5.742, 21.066], [1.661, 0.597, 23.323], [1.764, 8.505, 23.203], [4.714, 5.544, 18.263], [0.287, 6.73, 18.563], [9.806, 3.872, 16.596], [2.544, 7.098, 21.431], [4.889, 8.444, 22.832], [3.21, 4.82, 18.302], [8.024, 6.206, 18.365], [0.972, 1.592, 19.322], [6.421, 9.227, 15.965], [9.3, 7.419, 18.274], [7.419, 3.109, 20.991], [5.973, 4.386, 18.703], [1.454, 7.289, 22.477], [1.924, 3.257, 22.772], [5.753, 1.156, 19.172]]}, "run_times": ["melt and quench of 2 cells with the learned potential PET-MAD, 64 runs (176 atoms): 3,810 to 7,221 s each on 4 vCPUs (AMD EPYC).", "r²SCAN relaxation, 127 runs (176 atoms): 197 to 989 s each on 16 vCPUs (AMD EPYC, Intel Xeon).", "HSE06 single point, 3 runs (176 atoms): 1,290 to 1,454 s each on 16 vCPUs (AMD EPYC, Intel Xeon)."]}